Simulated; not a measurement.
{"guest": "Zn", "face": "CoAl(110)", "about": "Zn in place of Co, from the face inwards. That bears on whether it gathers at the face of a growing film of CoAl, or is buried in it. The face was cut from the crystal with a = 2.84 Å, with Al and Co outermost. It's the face that NiAl and RhAl have lowest in rev-vdW-DF2, and its surface energy is 5% above that of CoAl's own lowest, (210), at the middle of the film's range of chemical potentials. In r²SCAN+rVV10 a thinner clean slab has a lower magnetic state, which isn't used.", "method": "Plane-wave PAW DFT in VASP 6.6.1, with its usual datasets at 450 eV. rev-vdW-DF2 made the structures, from the proposals of the learned potential PET-MAD. RPBE, BEEF-vdW and r²SCAN+rVV10 are single points on those, with all lengths scaled to each one's own lattice. The face is an ideal one, in a small cell with no other defect, and energies are electronic unless they say otherwise. The slab is Al36Co36, 10.1 Å thick with its lowest 24 atoms held, in a cell of 0.68 nm² by 23.5 Å. Its k-mesh is 3×3 for structures and 4×4 shifted for energies, which are extrapolated from a Gaussian smearing of 0.2 eV, and have a dipole correction. The slab's runs have no spin, and each state was tested for a magnet from one start in rev-vdW-DF2. Against rev-vdW-DF2's, lengths are +1.3% in RPBE, +0.7% in BEEF-vdW, -0.7% in r²SCAN+rVV10. The guest is counted from solid Zn, and the atom that it replaces from ferromagnetic solid Co, which needn't be in equilibrium with this compound.", "search": "One Co atom was replaced in each of 3 of its planes. At each site, PET-MAD relaxed 32 starts up to 1.5 Å off the site, and DFT the lowest one or two that stayed within 2.4 Å of it and left the other atoms on theirs. Any structure in which whole planes of the film had slid was set aside, even if lower, since these values are for the unfaulted film. The guest may be lower between the atoms, on top of the face, or where a neighbour has filled the site, none of which is sought here, and nor is any barrier.", "known_errors": ["Our check against measurements, mostly quoted ones, had only lone atoms in pure metals, with no halogen and only two on a lattice site. It added the interstitials' zero-point energies. For the deepest H's energy against the enthalpy of solution in the bulk, in 14 cases (H), rev-vdW-DF2 was off by a mean 0.11 eV (24% of their mean size), and by 21% in the changes between them, which met our mark. The first figure is 42% in RPBE, 52% in BEEF-vdW and 23% in r²SCAN+rVV10. For the face's state against the deepest, beside the enthalpy of segregation, in 15 cases (C, S, Si and H), rev-vdW-DF2 was off by a mean 0.29 eV (23% of their mean size), and by 56% in the changes between them, which missed our mark. The first figure is 25% in RPBE, 25% in BEEF-vdW and 30% in r²SCAN+rVV10. Those on a lattice site were off by 0.70 eV (50%) and 0.75 eV (79%), against measurements that we had marked beforehand as weak.", "In random samples, the differences between a case's states and tops moved by a mean 0.01 eV (1% of their mean size) and at most 0.10 eV, in 174 cases, with two more k-points each way in rev-vdW-DF2. Lone atoms' formation energies then moved by a mean 0.01 eV (1% of their mean size) and at most 0.14 eV, in 171 cases. The Bader charges' grid wasn't tested.", "Our DFT code, a second code with its own datasets, differed on the energies between states and tops by a mean 0.02 eV (1% of their mean size) and at most 0.14 eV, in 122 cases, and in r²SCAN+rVV10 by a mean 0.02 eV (1% of their mean size) and at most 0.15 eV, in 122 cases. It didn't repeat the formation energies.", "On lattice sites, a larger slab moved those differences in rev-vdW-DF2 by a mean 0.11 eV (13% of their mean size) and at most 0.53 eV, in 18 cases, and the formation energies by a mean 0.09 eV (5% of their mean size) and at most 0.59 eV, in 20 cases.", "Between the atoms, a larger slab moved those differences in rev-vdW-DF2 by a mean 0.08 eV (4% of their mean size) and at most 0.37 eV, in 9 cases, and the formation energies by a mean 0.05 eV (4% of their mean size) and at most 0.20 eV, in 9 cases.", "With three times the starts, on the same potential, 1 of 119 states and 1 of 15 tops were new or over 0.05 eV lower."], "sites": [{"site_under_the_outermost_atoms_Å": 0.2, "the_guest_lies": "in the site", "formation_energy_eV": {"rev-vdW-DF2": -0.1, "RPBE": -0.09, "BEEF-vdW": -0.07, "r²SCAN+rVV10": -0.21, "range": "0.14 eV, 119% of their mean size", "signs": "agree"}, "energy_over_that_at_4.1_Å_eV": {"rev-vdW-DF2": -1.8, "RPBE": -1.74, "BEEF-vdW": -1.81, "r²SCAN+rVV10": -1.89, "range": "0.15 eV, 8% of their mean size", "signs": "agree"}, "in_rev-vdW-DF2": {"move_off_the_site_Å": 0.66, "height_over_the_clean_face's_outermost_atoms_Å": 0.46, "nearest_neighbours_Å": {"Al": [2.59, 2.59, 2.61, 2.61, 2.92, 2.92], "Co": [2.82, 2.82]}, "bader_charge_e": -0.48, "largest_move_of_a_film_atom_Å": 0.12, "it_and_its_neighbours_Å": "Zn 0.00 0.00 0.46; Al -1.47 -2.08 -0.02; Al 1.47 2.08 -0.02; Al 2.48 -0.68 -0.02; Al -2.48 0.68 -0.02; Co 0.92 -2.59 -0.16; Co -0.93 2.60 -0.16; Al -0.47 1.32 -2.10; Al 0.47 -1.32 -2.10"}}, {"site_under_the_outermost_atoms_Å": 2.1, "the_guest_lies": "in the site", "formation_energy_eV": {"rev-vdW-DF2": 1.04, "RPBE": 1.06, "BEEF-vdW": 1.13, "r²SCAN+rVV10": 1.0, "range": "0.13 eV, 12% of their mean size", "signs": "agree"}, "energy_over_that_at_4.1_Å_eV": {"rev-vdW-DF2": -0.66, "RPBE": -0.59, "BEEF-vdW": -0.61, "r²SCAN+rVV10": -0.68, "range": "0.09 eV, 14% of their mean size", "signs": "agree"}, "in_rev-vdW-DF2": {"move_off_the_site_Å": 0.21, "height_over_the_clean_face's_outermost_atoms_Å": -1.93, "nearest_neighbours_Å": {"Al": [2.54, 2.54, 2.55, 2.55, 2.65, 2.65, 2.66, 2.66], "Co": [2.62, 2.62, 2.8, 2.8, 2.96, 2.96]}, "bader_charge_e": -0.61, "largest_move_of_a_film_atom_Å": 0.28, "it_and_its_neighbours_Å": "Zn 0.00 0.00 -1.93; Al -1.46 -2.07 -2.10; Al 1.46 2.07 -2.10; Al 2.45 -0.68 -2.11; Al -2.45 0.68 -2.11; Co 1.85 0.65 -0.19; Co -1.85 -0.65 -0.19; Al 0.48 -1.36 -4.15; Al -0.48 1.36 -4.15; Al -0.49 1.40 0.27; Al 0.49 -1.40 0.27; Co 0.93 -2.63 -2.12; Co -0.93 2.64 -2.12; Co -1.88 -0.67 -4.12; Co 1.88 0.67 -4.12"}}, {"site_under_the_outermost_atoms_Å": 4.1, "the_guest_lies": "in the site", "formation_energy_eV": {"rev-vdW-DF2": 1.7, "RPBE": 1.65, "BEEF-vdW": 1.74, "r²SCAN+rVV10": 1.68, "range": "0.09 eV, 5% of their mean size", "signs": "agree"}, "in_rev-vdW-DF2": {"move_off_the_site_Å": 0.06, "height_over_the_clean_face's_outermost_atoms_Å": -4.08, "nearest_neighbours_Å": {"Al": [2.52, 2.53, 2.54, 2.54, 2.55, 2.55, 2.56, 2.56], "Co": [2.79, 2.79, 2.81, 2.81, 2.85, 2.85]}, "bader_charge_e": -0.89, "largest_move_of_a_film_atom_Å": 0.13, "it_and_its_neighbours_Å": "Zn 0.00 0.00 -4.08; Al -1.45 -2.06 -4.10; Al 1.45 2.07 -4.10; Al 2.44 -0.69 -4.10; Al -2.44 0.69 -4.10; Al 0.49 -1.39 -2.00; Al -0.49 1.39 -2.00; Al 0.49 -1.37 -6.19; Al -0.49 1.37 -6.19; Co 1.88 0.66 -2.13; Co -1.88 -0.66 -2.13; Co 0.94 -2.65 -4.11; Co -0.94 2.65 -4.11; Co -1.88 -0.67 -6.12; Co 1.88 0.67 -6.12"}}], "run_times": ["rev-vdW-DF2 single points on a crystal at several volumes in VASP, 3 runs (2 atoms): 338 to 471 s each on 16 vCPUs (AMD EPYC).", "RPBE single points on a crystal at several volumes in VASP, 3 runs (2 atoms): 24 to 76 s each on 16 vCPUs (AMD EPYC).", "BEEF-vdW single points on a crystal at several volumes in VASP, 3 runs (2 atoms): 263 to 399 s each on 16 vCPUs (AMD EPYC, Intel Xeon).", "r²SCAN+rVV10 single points on a crystal at several volumes in VASP, 3 runs (2 atoms): 83 to 214 s each on 16 vCPUs (AMD EPYC).", "a search with the learned potential PET-MAD, 4 runs (72 atoms): 42 to 72 s each on 16 vCPUs (AMD EPYC).", "rev-vdW-DF2 relaxation of a slab in VASP, with the learned potential PET-MAD choosing the steps, 5 runs (72 atoms): 583 to 1,039 s each on 16 vCPUs (AMD EPYC).", "rev-vdW-DF2 single point on a slab in VASP, with Bader's charges by critic2, 4 runs (72 atoms): 543 to 916 s each on 16 vCPUs (AMD EPYC, Intel Xeon).", "RPBE, BEEF-vdW and r²SCAN+rVV10 single points on a slab in VASP, 4 runs (72 atoms): 2,634 to 4,826 s each on 16 vCPUs (AMD EPYC, Intel Xeon).", "rev-vdW-DF2 test for spin in VASP, 4 runs (72 atoms): 1,637 to 4,205 s each on 16 vCPUs (AMD EPYC, Intel Xeon)."]}